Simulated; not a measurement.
{"step": "CH3O* → HCHO* + H*", "face": "Ru(10-15)", "about": "Part of a network of reactions for the thermal atomic layer deposition of Ru on itself. The slab was cut from the crystal at rev-vdW-DF2's lattice (a = 2.711, c = 4.276 Å), and is 7.2 Å thick, with its lowest 50% of atoms held. It has narrow (0001) terraces, between steps of both close-packed sorts. In rev-vdW-DF2's tests of this slab with Cl, CO and an adatom, a finer k-mesh than the energies' moved an energy of adsorption by up to 0.01 eV (0.6%), a wider cell (where the site was the same) by 0.01 eV (0.6%), and more held layers by 0.13 eV (7.0%), where the percentages are of those energies' mean size.", "method": "Plane-wave PAW DFT in our DFT code. rev-vdW-DF2 made the structures and vibrations, from starts that learned potentials proposed, and r²SCAN+rVV10, optB88-vdW and RPBE are single points on those structures. optB88-vdW is close kin to rev-vdW-DF2, so their agreement shows little, and RPBE has no dispersion, so it binds large fragments too weakly. A star marks what is adsorbed. Each fragment is alone in its cell on a clean face, where a film that grows is crowded and rough. Energies are electronic, with no zero-point energy unless they say so. The slab is Ru80, with its lowest 40 atoms held, in a cell of 1.35 nm² by 25 Å, with a dipole correction. Its k-mesh is 2×2 shifted for structures and 3×3 for energies, which are extrapolated from a Gaussian smearing of 0.2 eV. Each energy had a search for lower electronic states. rev-vdW-DF2's also tested for a magnet, and the other methods have spin only where it found one. Wavenumbers are with the slab held still, so by the reduced mass the stretch of a bond to one of its atoms is too low, by up to about half where that atom is much the lighter. Reactants and products are each at their lowest found, and apart, from runs that aren't among those timed here. Atoms count as bonded within 1.22 times the sum of their covalent radii plus 0.1 Å, and hollows of different stacking aren't told apart.", "search": "The learned potential PET-MAD began 18 scans and 40 guesses with the bonds half made, and refined the lowest, which it also tried at 24 other places. Another learned potential climbed from 32 copies of the lowest tops. DFT tried 4 of the lowest paths, and a lower one may exist. Moves between sites and conformers are taken to be faster than the step. One calculator jumped between all these structures, which is the likely cause of any warning on its trajectory's energy.", "known_errors": ["Against 15 barriers of small molecules on Ru, Rh, Ir and NiAl, derived from measurements (three are those of functionals that match molecular beams, one of them RPBE), the mean absolute error was 0.41 eV (46% of the mean size) in rev-vdW-DF2, 0.50 (55%) in r²SCAN+rVV10, 0.35 (39%) in optB88-vdW and 0.16 (18%) in RPBE. On average rev-vdW-DF2 put the 7 from the gas 0.56 eV (77%) too low, the 5 splittings on the surface 0.29 eV (31%) too low and the 3 recombinations 0.28 eV (22%) too high. In rev-vdW-DF2, 29 differences between them of over 0.2 eV (0.87 on average) were 58% off, and 86% had the right sign. So rev-vdW-DF2 missed our pass mark (0.2 eV and 25%, with differences under 50% off and 85% right in sign). RPBE met it. Trends between faces are barely tested. No measured case had a halogen, a precursor or a large ligand, or was on Mo or a silicide.", "A random 162 steps were searched again on PET-MAD alone, about three times as hard and from another seed. In rev-vdW-DF2 its top was over 0.1 eV lower (about 14% of a typical barrier) in 24, and that much higher in 11. Only 10 of the lower ones were converged saddles that lead to the products, and those were at most 0.5 eV lower.", "As a test of the program alone, VASP made r²SCAN+rVV10 single points on the same structures for 1099 steps of smaller fragments without spin. Its barriers differed from our DFT code's by a mean 0.004 eV (0.6% of their mean size), and by at most 0.03."], "outcome": "The top is a saddle that was converged on DFT's forces, with a negative curvature along its mode. DFT relaxations from its two sides gave the structures before and after it. Those could stop at 0.05 eV/Å, so either may be a shelf and no true minimum.", "top_above_the_reactants_eV": {"rev-vdW-DF2": 0.55, "r²SCAN+rVV10": 0.52, "optB88-vdW": 0.67, "RPBE": 0.69, "range": "0.17 eV, 28% of their mean size (0.15 eV without RPBE)"}, "reaction_energy_eV": {"rev-vdW-DF2": -0.09, "r²SCAN+rVV10": -0.16, "optB88-vdW": -0.02, "RPBE": -0.01, "range": "0.15 eV, of values near zero (0.14 eV without RPBE)", "signs": "too near zero to tell"}, "rates": {"about": "By transition-state theory, at kT/h over the highest in free energy of the top and the two sides, with no tunnelling, diffusion or count of equivalent paths. Where two fragments meet, a constant is per site, and is to be multiplied by both coverages. The adsorbate's atoms vibrate harmonically on a rigid slab, with imaginary modes and those under 50 cm⁻¹ raised to that, which understates the entropy of what is loosely bound.", "°C": [200, 300, 400], "forward": {"rev-vdW-DF2_zero_point_change_to_the_top_eV": -0.19, "rev-vdW-DF2_prefactor_over_the_top_at_300_°C_per_s": "1.3e+12", "log10_rate_constant_per_s": {"rev-vdW-DF2": [8.2, 8.9, 9.4], "r²SCAN+rVV10": [8.6, 9.2, 9.7], "optB88-vdW": [6.9, 7.9, 8.5], "RPBE": [6.8, 7.7, 8.4], "range": [1.8, 1.5, 1.3], "range_without_RPBE": [1.7, 1.3, 1.2]}}, "backward": {"rev-vdW-DF2_zero_point_change_to_the_top_eV": -0.01, "rev-vdW-DF2_prefactor_over_the_top_at_300_°C_per_s": "4.1e+12", "log10_rate_constant_per_s": {"rev-vdW-DF2": [5.9, 7.1, 7.9], "r²SCAN+rVV10": [5.5, 6.8, 7.7], "optB88-vdW": [5.4, 6.6, 7.5], "RPBE": [5.3, 6.6, 7.5], "range": [0.6, 0.5, 0.4], "range_without_RPBE": [0.5, 0.5, 0.4]}}}, "in_rev-vdW-DF2": {"apart": {"CH3O*": "O to 2 Ru", "HCHO*": "C to 1 Ru; O to 1 Ru", "H*": "H to 2 Ru"}, "along_the_path": {"before": {"eV_against_the_top_on_the_structures_mesh": -0.24, "parting_C1–H4_Å": 1.11, "bonded": "H to 1 Ru; O to 1 Ru"}, "top": {"eV_against_the_top_on_the_structures_mesh": 0.0, "parting_C1–H4_Å": 1.5, "bonded": "C to 1 Ru; H to 1 Ru; O to 1 Ru"}, "after": {"eV_against_the_top_on_the_structures_mesh": -0.58, "parting_C1–H4_Å": 2.47, "bonded": "C to 1 Ru; H to 2 Ru; O to 1 Ru"}}, "at_the_top": {"bonds_to_the_slab_Å": {"C1–Ru(s)": [2.23], "H4–Ru(s)": [1.77], "O5–Ru(s)": [1.98]}, "own_bonds_Å": {"C1–H2": 1.1, "C1–H3": 1.14, "C1–O5": 1.34}, "bader_charge_e": -0.48, "bader_charges_e": {"C1": 0.5, "H2": 0.07, "H3": 0.02, "H4": -0.06, "O5": -1.01}, "work_function_eV": {"clean": 4.87, "with_it": 4.79}, "d_band_centre_of_the_bonded_atoms_when_clean_eV": -1.32, "largest_move_of_a_slab_atom_Å": 0.07, "wavenumbers_cm-1": "845i 109 182 226 335 418 673 754 1040 1106 1187 1372 1521 2555 2950", "structure_Å": "C1 0.00 0.00 1.72; H2 -0.88 0.24 2.33; H3 0.88 0.66 2.02; H4 -0.72 0.52 0.51; O5 0.27 -1.31 1.62; Ru(s) 0.88 0.95 -0.10; Ru(s) 1.16 -1.71 -0.10"}}, "run_times": ["a search for a fragment's poses with the learned potential PET-MAD (85 atoms): 176 s on 16 vCPUs (AMD EPYC).", "a search for a step's saddles with the learned potential PET-MAD (85 atoms): 939 s on 16 vCPUs (AMD EPYC).", "rev-vdW-DF2 search for a saddle and its ends in our DFT code, with the learned potential PET-MAD choosing the steps, 2 runs (85 atoms): 748 to 1,201 s each on 16 vCPUs (AMD EPYC).", "rev-vdW-DF2 relaxation of a slab in our DFT code (80 atoms): 45 s on 16 vCPUs (AMD EPYC).", "rev-vdW-DF2 single point on a slab in our DFT code, with a search for lower electronic states, 3 runs (80 to 85 atoms): 31 to 611 s each on 16 vCPUs (AMD EPYC).", "r²SCAN+rVV10 single point on a slab in our DFT code, with a search for lower electronic states, 2 runs (80 to 85 atoms): 170 to 224 s each on 16 vCPUs (AMD EPYC).", "optB88-vdW single point on a slab in our DFT code, with a search for lower electronic states, 2 runs (80 to 85 atoms): 45 to 74 s each on 16 vCPUs (AMD EPYC).", "RPBE single point on a slab in our DFT code, with a search for lower electronic states, 2 runs (80 to 85 atoms): 39 to 138 s each on 16 vCPUs (AMD EPYC).", "searches for saddles and their ends with a learned potential, and not DFT (85 atoms): 25 s on one shared H100.", "rev-vdW-DF2 force constants of an adsorbate by finite differences in our DFT code (85 atoms): 613 s on 16 vCPUs (AMD EPYC)."]}